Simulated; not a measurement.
{"formula": "LiGdP4O12", "space_group": "C2/c", "property": "Bader charges", "method": {"name": "r²SCAN, with Bader's analysis of the density", "program": "our DFT code", "known_error": "In our tests on over 100 crystals, our DFT code's and VASP's mean charges of an element differed by 0.01 e in the median, and by about 0.3 e at most, in perchlorates, where our DFT code's match a calculation with all the electrons."}, "notes": ["Sites are numbered by element in the order of the structure's list, and are given only where an element's atoms differ by 0.05 e or more.", "A Bader charge is not an oxidation state: in a salt it's usually smaller, and in an alloy it also counts how the atoms share the space.", "Our own script averages the atoms' charges, and gives any maximum of the density on a bond between two like atoms of a non-metal or metalloid to those atoms.", "The remaining notes are on the crystal's structure and ground state.", "The gap in r²SCAN is typically 20 to 30% too narrow, by our tests.", "r²SCAN can choose the wrong magnetic order, or give one to a crystal that really has none."], "caution": "The crystal's structure or ground state is in some doubt; see the notes after the results.", "structure": {"cell": {"a": 16.359, "b": 7.04, "c": 9.668, "beta": 126.28}, "sites": [["Li", "4e", 0, 0.2048, 0.25], ["Gd", "4e", 0, 0.7018, 0.25], ["P", "8f", 0.1377, 0.0549, 0.614], ["P", "8f", 0.1471, 0.3464, 0.1973], ["O", "8f", 0.0649, 0.0049, 0.4277], ["O", "8f", 0.0716, 0.41, 0.2269], ["O", "8f", 0.1136, 0.2187, 0.6815], ["O", "8f", 0.1289, 0.3846, 0.03], ["O", "8f", 0.1579, 0.1219, 0.233], ["O", "8f", 0.2445, 0.082, 0.6456]], "relaxed_in": "r²SCAN", "starting_structure": "a calculated one from the Materials Project"}, "values": {"mean_charges_e": {"Li": 0.91, "Gd": 2.36, "P": 3.89, "O": -1.57}, "charges_of_unlike_sites_e": {"O1": -1.57, "O2": -1.56, "O3": -1.54, "O4": -1.53, "O5": -1.61, "O6": -1.6}, "mean_basin_volumes_Å3": {"Li": 3.1, "Gd": 14.2, "P": 2.8, "O": 16.1}}, "ground_state": {"method": "r²SCAN", "program": "our DFT code", "energy_above_hull_meV_per_atom": 0, "magnetic_order": "ferromagnetic", "kind_of_order_is_decided_in_this_method": false}, "notes_on_the_results": {"notes": ["The remaining notes are on the crystal's structure and ground state.", "The magnetic order is undecided, since the lowest states are too close to rank with confidence."]}, "run_times": {"this_property": ["Our DFT code, r²SCAN single point with Bader charges (36 atoms, 96 k-points, spin-polarised): 2.1 min on 16 vCPUs (AMD EPYC)."]}}